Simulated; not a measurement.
{"formula": "BaCu2F6", "space_group": "P2_1/m", "property": "electronic permittivity and Born charges", "method": {"name": "HSE06 perturbation theory, with the ions held, on the structure from r²SCAN, in its magnetic order", "program": "dft", "known_error": "In our tests of HSE06 on 15 magnetic insulators, beside four in which it gave no value or didn't finish, the electronic permittivity was typically 6% from the measured one, and no crystal's mean error was much over 10%, except in two compounds of Eu, whose values were 20 and 51% too high."}, "notes": ["The indices and the reflectance, at normal incidence, hold well below the gap and above the vibrations, and the polarisability is by Clausius and Mossotti's relation. A single permittivity is a mean over directions, and the single index and the reflectance follow from the mean electronic permittivity. The principal indices are listed lowest first, and the birefringence is their spread.", "Tensors have x along a and y in the plane of a and b, and a Born tensor is that of the atom at its site's listed position, with a row for each direction of the field. An element's sites are numbered in the structure's order.", "The structure's stability wasn't tested in HSE06.", "The remaining notes are on the crystal's structure and ground state.", "r²SCAN can choose the wrong magnetic order, or give one to a crystal that really has none."], "caution": "Some of these results are doubtful; see the notes after them.", "values": {"electronic_permittivity": 2.28, "refractive_index": 1.51, "principal_refractive_indices": [1.476, 1.516, 1.535], "birefringence": 0.059, "reflectance_below_the_gap": 0.041, "electronic_polarisability_Å3_per_formula_unit": 9.44, "electronic_permittivity_tensor": [[2.31, 0, 0.08], [0, 2.3, 0], [0.08, 0, 2.23]], "born_charges_e": [{"site": "Ba", "mean": 2.65, "tensor": [[2.56, 0, 0.12], [0, 2.56, 0], [0.08, 0, 2.84]]}, {"site": "Cu", "mean": 2.03, "tensor": [[2.15, -0.09, 0.18], [-0.19, 2.16, 0.02], [0.2, 0, 1.79]]}, {"site": "F1", "mean": -1.24, "tensor": [[-1.44, 0, 0.19], [0, -1.08, 0], [0.22, 0, -1.21]]}, {"site": "F2", "mean": -1.1, "tensor": [[-0.84, 0, 0.33], [0, -1.44, 0], [0.31, 0, -1.02]]}, {"site": "F3", "mean": -1.14, "tensor": [[-1.1, 0.09, -0.16], [0.09, -1.15, -0.12], [-0.18, -0.14, -1.18]]}, {"site": "F4", "mean": -1.04, "tensor": [[-1.19, -0.12, -0.34], [-0.15, -1.03, 0.18], [-0.32, 0.18, -0.92]]}]}, "structure": {"cell": {"a": 5.039, "b": 9.261, "c": 5.668, "beta": 90.7}, "sites": [["Ba", "2e", 0.1422, 0.25, 0.0284], ["Cu", "4f", 0.2625, 0.5796, 0.4347], ["F", "2e", 0.6191, 0.25, 0.8364], ["F", "2e", 0.9154, 0.25, 0.4533], ["F", "4f", 0.0286, 0.0239, 0.7554], ["F", "4f", 0.4443, 0.0955, 0.3481]], "relaxed_in": "r²SCAN", "starting_structure": "a calculated one from the Alexandria database"}, "ground_state": {"method": "r²SCAN", "program": "dft", "energy_above_hull_meV_per_atom": 30, "magnetic_order": "antiferromagnetic"}, "notes_on_the_results": {"notes": ["Where the gap without exact exchange is narrow or closed, as it is here, HSE06's electronic permittivity can be far off.", "The remaining notes are on the crystal's structure and ground state.", "The crystal's relaxation began in space group P-31m with 9 atoms in the primitive cell, and didn't keep that symmetry.", "Without a U, the gap in r²SCAN of a compound with moments on an open d shell can be several times too narrow."]}, "run_times": {"this_property": ["HSE06 single point (36 atoms, 16 k-points, spin-polarised): 2.5 min on 16 vCPUs (Intel Xeon).", "HSE06 DFPT permittivity and Born charges with their ground state (36 atoms, 16 k-points, further k-points of its own for the field's response, spin-polarised): 21 min on 32 vCPUs (Intel Xeon).", "Together these used 12 vCPU-hours."]}}